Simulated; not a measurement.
{"formula": "IrMoSe4", "space_group": "P1", "property": "band gap", "method": {"name": "HSE06, without phonons or spin–orbit coupling, but for the values that name the coupling", "program": "dft", "known_error": "In our tests on nine compounds of Pd, Pt or Ir without moments, none an oxide, fluoride or chloride, HSE06 missed the measured gap by 0.3 eV on average, either way."}, "notes": ["In our tests on eight semiconductors of Ru or Ir, HSE06's gaps were 0.3 eV wider than measured on average, and r²SCAN's were the nearer in six.", "HSE06's band edges were sought on its k-mesh, at points where the ground state's bands lie at or near their edges, and where its own levels pointed to a narrower gap. So a place that symmetry doesn't fix is usually taken from those bands, and is only rough.", "The change that spin–orbit coupling makes to the gap is from HSE06 made self-consistent with it.", "Coordinates of k are in the reciprocal axes of the conventional cell."], "caution": "The crystal's structure or ground state is in some doubt; see the notes after the results.", "structure": {"cell": {"a": 5.898, "b": 6.656, "c": 6.965, "alpha": 74.71, "beta": 90, "gamma": 78.08}, "sites": [["Ir", "1a", 0, 0, 0], ["Ir", "1a", 0.0066, 0.9963, 0.5011], ["Mo", "1a", 0.4076, 0.9903, 0.7809], ["Mo", "1a", 0.4076, 0.9905, 0.2242], ["Se", "1a", 0.0617, 0.2664, 0.1824], ["Se", "1a", 0.0633, 0.2671, 0.6833], ["Se", "1a", 0.3468, 0.7027, 0.0755], ["Se", "1a", 0.3778, 0.7341, 0.567], ["Se", "1a", 0.5797, 0.1956, 0.4508], ["Se", "1a", 0.5926, 0.2189, 0.9447], ["Se", "1a", 0.8522, 0.7904, 0.3016], ["Se", "1a", 0.8526, 0.79, 0.8043]], "relaxed_in": "r²SCAN+rVV10", "starting_structure": "a calculated one from the Alexandria database"}, "values": {"band_gap_eV": 1.29, "gap_type": "indirect", "valence_top_at": "near k = (0.19, 0.19, 0)", "conduction_bottom_at": "near k = (0.03, −0.23, 0.22)", "least_direct_gap_eV": 1.35, "least_direct_gap_at": "near k = (0.19, 0.19, 0)", "band_gap_with_spin_orbit_eV": 1.16, "least_direct_gap_with_spin_orbit_eV": 1.22}, "ground_state": {"method": "r²SCAN+rVV10", "program": "dft", "energy_above_hull_meV_per_atom": 78, "band_gap_eV": 0.84, "band_gap_with_spin_orbit_eV": 0.73, "magnetic_order": "none"}, "notes_on_the_results": {"notes": ["The remaining notes are on the crystal's structure and ground state.", "The crystal's relaxation began in space group Cm with 6 atoms in the primitive cell, and didn't keep that symmetry."]}, "run_times": {"this_property": ["HSE06 single point with band energies, 2 runs (12 atoms): 55 s (18 k-points, bands at 4 k-points) and 3.1 min (64 k-points, bands at 7 k-points) on 16 vCPUs (Intel Xeon).", "HSE06 single point (12 atoms, 64 k-points): 9.6 min on 16 vCPUs (Intel Xeon).", "HSE06+SOC single point with band energies (12 atoms, 18 k-points, bands at 4 k-points): 5.2 min on 32 vCPUs (Intel Xeon).", "Together these used 6.4 vCPU-hours."]}}